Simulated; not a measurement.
{"formula": "MgMoO4", "space_group": "C2/m", "property": "surface energy and band edges", "of": {"face": "(1 1 0)", "termination": "O, with O at 0.20 Å and Mg at 0.46 Å beneath it as cut"}, "method": {"name": "r²SCAN on a slab, with HSE06 for the band edges that are marked so", "program": "dft", "known_error": "In our tests on ten faces, ionisation energies were on average 0.4 eV off in HSE06 and 0.8 in r²SCAN, and up to 1.1 and 1.7 too low (MgO), and seven faces' affinities 0.3 and 0.4 eV off on average, and up to 0.9 and 1.2; the surface energy is untested."}, "notes": ["The cut breaks 8.4 Mg–O (2.11 to 2.17 Å) bonds per nm², for the two new faces together.", "The slab is bare and stoichiometric. A learned potential (PET-OMat) chose its cut and starting positions, from which r²SCAN relaxed it, with its middle held. A reconstruction may have been missed.", "The remaining notes are on the crystal's structure and ground state.", "In a wide-gap oxide of Ti, V, Nb, Ta, Mo or W, the gap in r²SCAN is typically 0 to 15% below the measured edge of absorption, by our tests."], "structure": {"cell": {"a": 10.289, "b": 9.277, "c": 7.041, "beta": 107.12}, "sites": [["Mg", "4g", 0, 0.1792, 0], ["Mg", "4i", 0.2009, 0, 0.3578], ["Mo", "4h", 0, 0.2497, 0.5], ["Mo", "4i", 0.2698, 0, 0.905], ["O", "4i", 0.1407, 0, 0.0392], ["O", "4i", 0.1996, 0, 0.6453], ["O", "8j", 0.0417, 0.1527, 0.3037], ["O", "8j", 0.1343, 0.3441, 0.0282], ["O", "8j", 0.1419, 0.3555, 0.6084]], "relaxed_in": "r²SCAN", "starting_structure": "a measured one from the Crystallography Open Database", "slab": {"atoms": 72, "thickness_A": 20.2, "surface_cell": {"a": 6.93, "b": 7.04, "gamma": 102.6}}}, "values": {"surface_energy_J_per_m2": 0.32, "ionisation_energy_eV": 7.26, "electron_affinity_eV": 3.15, "ionisation_energy_hse06_eV": 8.02, "electron_affinity_hse06_eV": 2.83, "gap_at_face_eV": 4.11, "tensile_surface_stress_averaged_over_directions_N_per_m": 1.3, "outer_atoms_move_out_from_slab_middle_A": {"O": -0.09}}, "ground_state": {"method": "r²SCAN", "program": "dft", "energy_above_hull_meV_per_atom": 0, "magnetic_order": "none"}, "run_times": {"this_property": ["The learned potential PET-OMat, first guess at the structure, which DFT may not use (24 atoms): 13 s on 4 vCPUs (AMD EPYC).", "The learned potential PET-OMat, screening and relaxations of candidate slabs, 4 runs: from 2.3 min (at most 128 atoms, 1 face) to 13 min (at most 128 atoms, 12 faces) on 16 vCPUs, summing to 31 min.", "r²SCAN relaxation in a fixed cell, 6 runs (cell with vacuum): from 63 s (48 atoms, 9 k-points, 4 steps) to 7.9 min (120 atoms, 6 k-points, 5 steps) on 16 vCPUs, summing to 20 min.", "r²SCAN single point, 8 runs (cell with vacuum): from 15 s (48 atoms, 9 k-points) to 66 s (120 atoms, 6 k-points) on 16 vCPUs (AMD EPYC), summing to 4.3 min.", "r²SCAN single point, 5 runs: from 10 s (24 atoms, 36 k-points) to 27 s (48 atoms, 4 k-points, cell with vacuum) on 4 vCPUs (AMD EPYC), summing to 84 s.", "r²SCAN single point with band energies, 3 runs (cell with vacuum): from 77 s (72 atoms, 9 k-points, bands at 20 k-points) to 4.0 min (120 atoms, 6 k-points, bands at 17 k-points) on 16 vCPUs (AMD EPYC), summing to 7.1 min.", "r²SCAN single point with band energies, 2 runs (24 atoms, bands at 1 k-point): 7 s (18 k-points) and 10 s (3×3×3 k-mesh) on 4 vCPUs (AMD EPYC).", "HSE06 single point with band energies (24 atoms, 18 k-points, bands at 5 k-points): 73 s on 16 vCPUs (AMD EPYC).", "HSE06 single point, 3 runs (4 k-points, cell with vacuum): from 4.4 min (48 atoms) to 77 min (72 atoms) on 16 vCPUs, summing to 98 min.", "Together these used 43 vCPU-hours.", "These runs were for 3 cuts of its faces together."]}}